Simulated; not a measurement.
{"formula": "CuNiCr4Se8", "space_group": "F-43m", "property": "electric field gradients and quadrupole couplings", "method": {"name": "r²SCAN", "program": "dft", "known_error": "In our tests on 74 crystals, none a known magnet or with a U, 83 quadrupole couplings lay typically 10% from the measured ones, but small ones can be far off, and in four salts with nearly degenerate d orbitals Fe's Mössbauer splittings were mostly 1.6 to 3 times too large."}, "notes": ["The gradients are for atoms at rest. Vzz is the tensor's principal value of largest size. A coupling is the size of eQVzz/h, for the isotope's tabulated quadrupole moment Q (Stone, IAEA, INDC(NDS)-0833, 2021). A site's number counts its element's sites in the structure's order.", "The gradients are those of the magnetic state, whose order, uneven filling of the orbitals or slight distortion can give a site a gradient or an asymmetry that the structure's symmetry forbids. Where it makes a site's atoms differ, the largest is given. An NQR line leaves out the hyperfine field of that order, which would split it.", "The remaining notes are on the crystal's structure and ground state.", "Without a U, r²SCAN can turn an insulating sulfide or selenide with moments into a metal, as r²SCAN did GaV₄S₈ in our tests, though most such metals had no gap in HSE06 either.", "r²SCAN can give a metal moments that are too large, or that the real one lacks, and can choose the wrong order."], "caution": "Some of these results are doubtful; see the notes after them.", "structure": {"cell": {"a": 10.362}, "sites": [["Cu", "4a", 0, 0, 0], ["Ni", "4c", 0.25, 0.25, 0.25], ["Cr", "16e", 0.6259, 0.6259, 0.6259], ["Se", "16e", 0.3811, 0.3811, 0.3811], ["Se", "16e", 0.8676, 0.8676, 0.8676]], "relaxed_in": "r²SCAN", "starting_structure": "a calculated one from the Materials Project"}, "values": {"sites": {"Cu": {"Vzz_1e21_V_per_m2": 0.0}, "Ni": {"Vzz_1e21_V_per_m2": 0.0}, "Cr": {"Vzz_1e21_V_per_m2": -0.28, "asymmetry": 0.0, "Vzz_axis": "along ⟨111⟩", "isotope": "53Cr", "quadrupole_coupling_size_MHz": 1.02, "highest_NQR_line_MHz": 0.512}, "Se1": {"Vzz_1e21_V_per_m2": 5.74, "asymmetry": 0.0}, "Se2": {"Vzz_1e21_V_per_m2": 2.16, "asymmetry": 0.0}}}, "ground_state": {"method": "r²SCAN", "program": "dft", "energy_above_hull_meV_per_atom": 2, "magnetic_order": "ferrimagnetic"}, "notes_on_the_results": {"notes": ["At Cr, a coarser mesh of k-points changes the gradient by 10%.", "Among the atoms of Cr, Vzz lies along 4 different directions.", "By Löwdin's projections, Cr's d orbitals hold 4.77 electrons, and dxy + dx²−y² − (dxz + dyz)/2 − dz² is −0.03, with z along the axis of Vzz. These counts move charge from anions to cations, so they compare only between sites with like neighbours, and to about 0.03 electron. A positive imbalance makes Vzz more positive, but uneven p orbitals, which aren't counted, often outweigh it.", "At Se1 and Se2, a coarser mesh of k-points may change the gradient by up to a quarter, or by 0.04 × 10²¹ V/m² where it is small."]}, "run_times": {"this_property": ["r²SCAN single point with electric field gradients (14 atoms, 9×9×9 k-mesh, spin-polarised): 67 s on 16 vCPUs (AMD EPYC).", "r²SCAN single point with electric field gradients (14 atoms, 7×7×7 k-mesh, spin-polarised): 2.2 min on 4 vCPUs (AMD EPYC).", "r²SCAN single point (14 atoms, 7×7×7 k-mesh, spin-polarised): 2.3 min on 4 vCPUs (AMD EPYC).", "Together these used 36 vCPU-minutes."]}}